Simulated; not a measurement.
{"formula": "CaNiP4O12", "space_group": "C2/c", "property": "dielectric response", "method": {"name": "r²SCAN+U (U = 2.4 eV on Ni) finite displacements for the vibrations and the Born charges, by forces and Berry phases, and HSE06 perturbation theory for the electronic permittivity, at 0 K, in its magnetic order", "program": "dft", "known_error": "In our tests of this method on magnetic insulators in which HSE06 gave a value, most of them with a U, the electronic permittivity was typically 5% from the measured one (12 crystals, whose mean errors reached 10%), and the static one typically 7% (15, many measured at room temperature, whose mean errors reached 21%)."}, "notes": ["Perturbation theory here doesn't take r²SCAN with spin, so the electronic permittivity is HSE06's, on the same structure.", "The indices and the reflectance, at normal incidence, hold well below the gap and above the vibrations, and the polarisability is by Clausius and Mossotti's relation. A single permittivity is a mean over directions, and the single index and the reflectance follow from the mean electronic permittivity. The principal indices are listed lowest first, and the birefringence is their spread.", "Tensors have x along a and y in the plane of a and b, and a Born tensor is that of the atom at its site's listed position, with a row for each direction of the field. An element's sites are numbered in the structure's order.", "The listed frequencies are harmonic, at Γ and transverse, with each degenerate set given once. Stability away from Γ wasn't calculated.", "The remaining notes are on the crystal's structure and ground state.", "In our tests on oxides of divalent Mn or Ni, the gap in r²SCAN with a U was mostly too narrow, by up to 1.8 eV.", "r²SCAN+U can choose the wrong magnetic order, or give one to a crystal that really has none."], "values": {"static_permittivity": 5.43, "electronic_permittivity": 2.52, "ionic_permittivity": 2.9, "refractive_index": 1.59, "principal_refractive_indices": [1.576, 1.586, 1.602], "birefringence": 0.026, "reflectance_below_the_gap": 0.052, "electronic_polarisability_Å3_per_formula_unit": 18.3, "static_permittivity_tensor": [[5.45, 0, 0.17], [0, 5.5, 0], [0.17, 0, 5.33]], "electronic_permittivity_tensor": [[2.5, 0, 0.01], [0, 2.57, 0], [0.01, 0, 2.49]], "born_charges_e": [{"site": "Ca", "mean": 2.6, "tensor": [[2.51, 0, -0.05], [0, 2.75, 0], [0.13, 0, 2.54]]}, {"site": "Ni", "mean": 2.27, "tensor": [[2.31, 0.27, -0.25], [0.12, 2.24, 0.06], [-0.32, 0.31, 2.27]]}, {"site": "P1", "mean": 3.52, "tensor": [[3.52, 0.11, 0.08], [-0.32, 3.8, 0.25], [0.23, -0.4, 3.24]]}, {"site": "P2", "mean": 3.59, "tensor": [[3.48, -0.56, 0.47], [-0.12, 3.66, 0.08], [0.33, 0.37, 3.63]]}, {"site": "O1", "mean": -1.51, "tensor": [[-1.22, -0.46, 0.26], [-0.37, -1.99, 0.45], [0.18, 0.5, -1.31]]}, {"site": "O2", "mean": -1.56, "tensor": [[-2.06, -0.14, 0.34], [-0.32, -1.25, 0.37], [0.28, 0.16, -1.38]]}, {"site": "O3", "mean": -1.63, "tensor": [[-1.52, 0.67, -0.45], [0.71, -1.86, 0.7], [-0.43, 0.65, -1.52]]}, {"site": "O4", "mean": -1.72, "tensor": [[-1.45, 0.74, -0.7], [0.65, -1.88, 0.9], [-0.64, 0.93, -1.84]]}, {"site": "O5", "mean": -1.64, "tensor": [[-2.16, -0.61, 0.07], [-0.51, -1.51, 0.38], [0, 0.32, -1.26]]}, {"site": "O6", "mean": -1.48, "tensor": [[-1.01, 0.16, 0.05], [0.16, -1.46, -0.71], [0.14, -0.79, -1.96]]}], "infrared_active_frequencies_cm-1": [85, 101, 113, 131, 138, 156, 170, 171, 181, 183, 211, 218, 224, 239, 254, 256, 261, 276, 291, 299, 312, 319, 334, 335, 371, 376, 397, 404, 458, 461, 498, 507, 521, 531, 538, 551, 584, 587, 704, 708, 741, 762, 975, 987, 1028, 1033, 1090, 1099, 1102, 1115, 1265, 1278, 1280, 1299], "permittivity_that_each_adds": [0.12, 0.01, 0.01, 0.03, 0.03, 0.05, 0.19, 0.0, 0.06, 0.02, 0.0, 0.04, 0.03, 0.11, 0.13, 0.38, 0.18, 0.12, 0.01, 0.01, 0.02, 0.18, 0.01, 0.0, 0.01, 0.03, 0.01, 0.01, 0.02, 0.0, 0.16, 0.11, 0.12, 0.05, 0.0, 0.01, 0.01, 0.0, 0.0, 0.02, 0.05, 0.0, 0.12, 0.04, 0.09, 0.1, 0.05, 0.0, 0.02, 0.0, 0.01, 0.02, 0.07, 0.04], "other_optical_frequencies_cm-1": [69, 76, 84, 98, 122, 139, 140, 169, 174, 190, 209, 219, 221, 227, 255, 282, 294, 320, 328, 339, 342, 377, 382, 402, 409, 422, 433, 447, 450, 507, 533, 561, 562, 612, 617, 664, 679, 793, 812, 896, 896, 1048, 1048, 1060, 1066, 1131, 1150, 1271, 1277, 1299, 1332], "highest_polar_longitudinal_frequency_cm-1": 1351}, "structure": {"cell": {"a": 12.15, "b": 8.711, "c": 9.785, "beta": 118.21}, "sites": [["Ca", "4e", 0, 0.5509, 0.25], ["Ni", "4c", 0.25, 0.25, 0], ["P", "8f", 0.0024, 0.2195, 0.4704], ["P", "8f", 0.1919, 0.0017, 0.6975], ["O", "8f", 0.0393, 0.3609, 0.4209], ["O", "8f", 0.0583, 0.2346, 0.9266], ["O", "8f", 0.0863, 0.1188, 0.1789], ["O", "8f", 0.1227, 0.1121, 0.5512], ["O", "8f", 0.2119, 0.4163, 0.8289], ["O", "8f", 0.2356, 0.0849, 0.845]], "relaxed_in": "r²SCAN+U (U = 2.4 eV on Ni)", "starting_structure": "a calculated one from the Materials Project"}, "ground_state": {"method": "r²SCAN+U", "program": "dft", "energy_above_hull_meV_per_atom": 2, "magnetic_order": "antiferromagnetic"}, "notes_on_the_results": {"notes": ["Of the 2.90 that the ions add to the mean permittivity, 0.38 comes from the vibration at 256 cm⁻¹ (kinetic energy 36% O, 36% Ni and 25% Ca). The lowest vibration that adds 0.1 or more is at 85 cm⁻¹ (74% O and 24% P), and adds 0.12. The polar vibrations' mean frequency, weighted by what each adds and taken over inverse squares, is 233 cm⁻¹.", "The lowest optical vibration's kinetic energy is 78% O and 15% Ca, and the highest one's 59% O and 41% P.", "The structure's symmetry forbids piezoelectricity.", "For comparison, the crystal was relaxed again and calculated wholly in PBEsol, with a U of 6.2 eV on Ni. Its volume there is 0.7% larger. Its gap on the k-mesh is then 4.51 eV. That gives a mean electronic permittivity of 2.72 and a static one of 5.82, with the lowest vibration at 61 cm⁻¹. That relaxation, and any run in PBEsol with phonons or Berry phases, count in this record's times, but not in its values."]}, "run_times": {"this_property": ["r²SCAN+U finite-difference Γ-point phonons with their ground state (36 atoms, 3×3×3 k-mesh, spin-polarised): 41 min on 16 vCPUs (Intel Xeon).", "r²SCAN+U single point with Berry-phase polarisation, 55 runs (36 atoms, 3×3×3 k-mesh, spin-polarised): 14 to 99 s each on 16 vCPUs, summing to 37 min.", "HSE06 single point (36 atoms, 9 k-points, spin-polarised): 1.7 min on 16 vCPUs (Intel Xeon).", "HSE06 DFPT permittivity and Born charges with their ground state (36 atoms, 9 k-points, further k-points of its own for the field's response, spin-polarised): 8.7 min on 32 vCPUs (Intel Xeon).", "PBEsol+U single point, 2 runs (36 atoms, spin-polarised): 8 s (3×3×3 k-mesh) and 33 s (84 k-points) on 16 vCPUs (AMD EPYC).", "PBEsol+U relaxation (36 atoms, 3×3×3 k-mesh, spin-polarised, 7 steps): 28 s on 16 vCPUs (AMD EPYC).", "PBEsol+U single point with band energies, 2 runs (36 atoms, 84 k-points, spin-polarised): 49 s (bands at 54 k-points) and 87 s (bands at 132 k-points) on 16 vCPUs (AMD EPYC).", "PBEsol+U DFPT Γ-point phonons, permittivity and Born charges with their ground state (36 atoms, 3×3×3 k-mesh, further k-points of its own for the field's response, spin-polarised): 7.0 min on 16 vCPUs (Intel Xeon).", "Together these used 29 vCPU-hours."]}}